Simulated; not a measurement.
{"formula": "MnTeS", "space_group": "P3m1", "property": "one free layer's structure and bands, and the energy to peel it off the crystal", "method": {"name": "r²SCAN+rVV10", "program": "dft", "known_error": "Layers with moments or a Hubbard U are all but untested against measurement, and in our tests of r²SCAN+rVV10 on others its exfoliation energies lay within the wide scatter of measurements for three crystals and 35% under the one measurement for a fourth, and of gapless layers only graphene has been compared, whose work function it put 0.3 eV too low."}, "notes": ["Energies are for each Å² that the layer has in the crystal.", "The layer is polar, so its work functions are for its lower face and then its upper one, by the heights in its structure.", "The layer's values leave out spin–orbit coupling.", "The free layer keeps the order of spins that it has within the crystal, and no other was tried.", "r²SCAN can give a metal moments that the real one lacks, so the layer's may be false, and so may the bands that it has with them.", "The shortest contact between the crystal's layers is Te–S.", "The layer was relaxed with about 14 Å of vacuum between its images, keeping its symmetry, and wasn't tested for distortions or unstable vibrations. Its cell is converged to about 0.3% by its stress, with any steps made between relaxations in fixed cells.", "The space group and the ground state are the bulk crystal's, as are the sizes of the errors in the later notes, though their warnings about the method hold for the layer too.", "The remaining notes are on the crystal's structure and ground state.", "Without a U, r²SCAN+rVV10 can turn an insulating sulfide or selenide with moments into a metal, as r²SCAN did GaV₄S₈ in our tests, though most such metals had no gap in HSE06 either.", "r²SCAN+rVV10 can give a metal moments that are too large, or that the real one lacks, and can choose the wrong order.", "r²SCAN's large moments on Mn made several metals' volumes over 5% too large in our tests."], "structure": {"free_layer": {"layer_group_in_its_standard_setting": "p3m1", "cell": {"a": 3.548, "b": 3.548, "gamma": 120.0}, "columns": ["element", "x", "y", "height_Å", "moment_within_its_sphere_μB"], "atoms": [["Mn", 0.0, 0.0, -0.297, 3.28], ["Te", 0.6667, 0.3333, 1.462, -0.18], ["S", 0.3333, 0.6667, -1.462, -0.06]], "relaxed_in": "r²SCAN+rVV10"}, "bulk_crystal": {"cell": {"a": 3.62, "c": 5.772}, "sites": [["Mn", "1a", 0, 0, 0], ["Te", "1b", "1/3", "2/3", 0.2944], ["S", "1c", "2/3", "1/3", 0.8017]], "relaxed_in": "r²SCAN+rVV10", "starting_structure": "a calculated one from the Alexandria database"}}, "values": {"exfoliation_energy_meV_per_Å2": 25.7, "exfoliation_energy_meV_per_atom": 97, "layer_band_gap_eV": 0.0, "layer_states_at_fermi_level_per_eV_per_atom": 0.28, "layer_work_function_eV": [5.95, 4.69], "layer_step_in_vacuum_level_eV": 1.27, "layer_magnetic_order": "ferromagnetic", "layer_net_moment_μB_per_formula_unit": 3.18, "layer_thickness_between_outermost_nuclei_Å": 2.92, "layer_strain_when_freed_percent": -2.0, "layer_spacing_in_the_crystal_Å": 5.77, "shortest_contact_between_layers_Å": 3.6}, "ground_state": {"method": "r²SCAN+rVV10", "program": "dft", "energy_above_hull_meV_per_atom": 153, "magnetic_order": "ferromagnetic"}, "notes_on_the_results": {"notes": ["The remaining notes are on the crystal's structure and ground state.", "Another structure of this formula, one built by analogy with a form of ReTeS, in space group F-43m, lies 38 meV per atom below the crystal."]}, "run_times": {"this_property": ["r²SCAN+rVV10 single point, 6 runs (3 atoms, spin-polarised): from 15 s (225 k-points, cell with vacuum) to 2.2 min (2,700 k-points) on 4 vCPUs (Intel Xeon), summing to 6.0 min.", "r²SCAN+rVV10 single point (3 atoms, 2,700 k-points, spin-polarised): 84 s on 16 vCPUs (Intel Xeon).", "r²SCAN+rVV10 relaxation in a fixed cell, 3 runs (3 atoms, 225 k-points, spin-polarised, cell with vacuum): from 4 s (4 steps) to 12 s (5 steps) on 16 vCPUs, summing to 21 s.", "r²SCAN+rVV10 single point with band energies (3 atoms, 256 k-points, bands at 168 k-points, spin-polarised, cell with vacuum): 14 s on 16 vCPUs (Intel Xeon).", "Together these used 56 vCPU-minutes."]}}